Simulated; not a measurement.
{"formula": "Ba3CaSn2", "space_group": "Ibam", "property": "pair of antisites", "of": {"defect": "Ba and Ca on each other's sites", "charge": 0}, "method": {"name": "r²SCAN supercell, relaxed in a fixed cell", "program": "dft", "known_error": "It wasn't checked against measurement; in our tests larger cells changed it by up to 0.52 eV, and may change it by more where the two atoms aren't neighbours or leave their sites."}, "notes": ["Two nearby atoms of unlike elements, from among Ba, Ca and Sn, were exchanged in a supercell of 60 atoms that repeats every 14.8 Å, and all atoms were relaxed in the fixed cell.", "Only the neutral defect was calculated, though in a crystal with a gap a charged one may cost less.", "An element's sites are numbered in the order in which the structure lists them.", "The values leave out spin–orbit coupling."], "caution": "The crystal's structure or ground state is in some doubt; see the notes after the results.", "structure": {"cell": {"a": 7.947, "b": 17.17, "c": 7.553}, "sites": [["Ba", "4a", 0, 0, 0.25], ["Ba", "8j", 0.2141, 0.3167, 0], ["Ca", "4b", 0.5, 0, 0.25], ["Sn", "8j", 0.2264, 0.6164, 0]], "relaxed_in": "r²SCAN", "starting_structure": "a calculated one from the Alexandria database"}, "values": {"energy_to_exchange_two_nearby_atoms_eV": 0.21}, "ground_state": {"method": "r²SCAN", "program": "dft", "energy_above_hull_meV_per_atom": 58, "magnetic_order": "none"}, "notes_on_the_results": {"notes": ["The cheapest pair that stays exchanged is Ba1–Ca (3.97 Å), whose exchange takes 0.21 eV.", "The mean distance to the atoms that were nearest to each site goes from 3.60 to 3.52 Å with Ca on Ba1's site (2 Ba and 4 Sn, which end at 3.32 to 3.84 Å) and from 3.29 to 3.43 Å with Ba on Ca's site (4 Sn). Those atoms are each site's nearest before the swap, and needn't be so afterwards.", "The crystal's gap in r²SCAN is 0.31 eV, and the swap leaves no level deep in it, and no free electrons or holes.", "A learned potential (PET-OMat) gave DFT its first guesses, and found no other low minimum by pushing the atoms around this pair, leaving aside any in which it goes back. Also relaxed: Ba2–Ca (4.05 Å), 0.71 eV higher; Ba1–Sn (3.51 Å), 2.99 eV higher; Ba1–Sn (6.39 Å), 3.51 eV higher. Ba2–Sn (3.95 Å), Ba2–Sn (3.47 Å), Ba2–Sn (3.68 Å), Ba2–Sn (4.59 Å) and Ba1–Sn (7.08 Å) don't count, since on relaxing one of the two atoms goes back to its own site, or to another site of its element, or a like atom takes the site that it left. Ba1–Sn (6.39 Å), which is much dearer, fails a check, so its own energy is unsure. Of the 36 atoms over 5.4 Å away, it moves 1 by more than the 0.5 Å that is allowed. The largest such move is Ba's 0.93 Å, so the supercell may be too small for it, or the crystal unstable. Further pairs were relaxed only with that potential, which puts Ca–Sn (3.29 Å) higher, though it can misrank them, but can't rule out Ba2–Sn (5.15 Å).", "The remaining notes are on the crystal's structure and ground state.", "In r²SCAN, a gap as narrow as this crystal's is often half the real one, or less."]}, "run_times": {"this_property": ["The learned potential PET-OMat, relaxations of a supercell with an antisite pair, 2 runs (60 atoms): 54 s (7 defect positions) and 71 s (4 defect positions) on 16 vCPUs (AMD EPYC).", "r²SCAN relaxation in a fixed cell, 17 runs (60 atoms, 4 k-points): from 38 s (4 steps) to 6.1 min (34 steps) on 16 vCPUs, summing to 49 min.", "r²SCAN single point, 25 runs: from 22 s (12 atoms, 120 k-points) to 6.3 min (60 atoms, 24 k-points, spin-polarised) on 16 vCPUs, summing to 45 min.", "r²SCAN single point (12 atoms, 20 k-points): 10 s on 4 vCPUs (Intel Xeon).", "Together these used 26 vCPU-hours.", "Its runs, timed or not, include those on the perfect crystal."]}}